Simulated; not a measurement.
{"formula": "Ba3AsN", "space_group": "Pm-3m", "property": "band gap under pressure", "method": {"name": "r²SCAN+rVV10, from cells of slightly less and more volume with the shape and atoms relaxed, at 0 K", "program": "dft", "known_error": "In our tests of r²SCAN on nine mostly stiff crystals without moments, the gap's dE/d ln V was on average 1.0 eV from the measured one and its dE/dP 7 meV per GPa, though a soft crystal's error per GPa can be many times that."}, "caution": "The crystal's structure or ground state is in some doubt; see the notes after the results.", "structure": {"cell": {"a": 5.384}, "sites": [["Ba", "3c", 0, 0.5, 0.5], ["As", "1a", 0, 0, 0], ["N", "1b", 0.5, 0.5, 0.5]], "relaxed_in": "r²SCAN+rVV10", "starting_structure": "a calculated one from the Materials Project"}, "values": {"gap_slope_with_pressure_meV_per_GPa": -52.2, "gap_slope_with_log_volume_eV": 2.31, "least_direct_gap_slope_with_log_volume_eV": 2.31, "hydrostatic_bulk_modulus_GPa": 44.3}, "ground_state": {"method": "r²SCAN+rVV10", "program": "dft", "energy_above_hull_meV_per_atom": 84, "band_gap_eV": 0.14, "magnetic_order": "none"}, "notes_on_the_results": {"notes": ["With 1% less and more volume (steps of 0.01 in ln V), and the shape and atoms relaxed, the pressure changes by +0.45 and −0.43 GPa, which is a bulk modulus of 44.3 GPa.", "The r²SCAN+rVV10 gap changes by −23 meV when squeezed and by +23 meV when stretched, so dE/d ln V is 2.31 eV and dE/dP is −52.2 meV per GPa.", "The gap stays direct, so the least direct gap has nearly the same slope.", "The remaining notes are on the crystal's structure and ground state.", "The crystal lies 84 meV per atom above another structure of this formula, one built by analogy with a form of Ba₃SbN, in space group P6_3/mmc.", "In r²SCAN+rVV10, a gap as narrow as this crystal's is often half the real one, or less."]}, "run_times": {"this_property": ["r²SCAN+rVV10 relaxation in a fixed cell, 3 runs (5 atoms, 256 k-points, 1 step): 4 s each on 4 vCPUs (AMD EPYC), summing to 12 s.", "r²SCAN+rVV10 single point with band energies, 2 runs (5 atoms, 128 k-points, bands at 48 k-points): 6 s each on 4 vCPUs (AMD EPYC).", "Together these used 96 vCPU-seconds."]}}